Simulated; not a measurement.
{"step": "Al(CH3)3* → Al(CH3)2* + CH3*", "covered_by": "CH3*, 12 in the cell, or 8.8 a nm²", "face": "γ-TiAl(110)", "about": "Part of a network of reactions for the thermal atomic layer deposition of TiAl on itself. The slab was cut from the crystal at rev-vdW-DF2's lattice (a = 2.808, c = 4.064 Å), and is 8.4 Å thick, with its lowest 57% of atoms held and Al outermost. Its indices are those of the usual four-atom cell, whose a is √2 times that one. In rev-vdW-DF2 it had the lowest surface energy, by only 1 to 3%, of 8 endings of 5 low-index faces that aren't polar, each in its smallest cell, at chemical potentials midway between those of the film's equilibria with its two neighbouring solids. In rev-vdW-DF2's tests of this slab with Cl, CO and an adatom, a finer k-mesh than the energies' moved an energy of adsorption by up to 0.02 eV (1.3%), a wider cell (where the site was the same) by 0.02 eV (1.4%), and more held layers by 0.09 eV (6.0%), where the percentages are of those energies' mean size. The film is taken to be this form of the crystal, though it may grow in another, or be amorphous. The clean slab has no moment in rev-vdW-DF2, but r²SCAN+rVV10 has a magnetic state that is 5 meV an atom lower, which isn't used.", "method": "Plane-wave PAW DFT in our DFT code. rev-vdW-DF2 made the structures and vibrations, from starts that learned potentials proposed, and r²SCAN+rVV10, optB88-vdW and RPBE are single points on those structures. optB88-vdW is close kin to rev-vdW-DF2, so their agreement shows little. RPBE has no dispersion, so it binds large fragments too weakly, to the slab and to each other. A star marks what is adsorbed. Energies are electronic, with no zero-point energy unless they say so. PET-MAD ran with D3 dispersion. The slab is Al48Ti36, with its lowest 48 atoms held, in a cell of 1.37 nm² by 25 Å, with a dipole correction. Its k-mesh is 2×2 shifted for structures and 3×3 for energies, which are extrapolated from a Gaussian smearing of 0.2 eV. Each energy had a search for lower electronic states. rev-vdW-DF2's also tested for a magnet, and the other methods have spin only where it found one. In a bond or a structure the slab's atoms are marked (s) and the layer's (l), and z is from the slab's highest atom under the layer alone. Atoms count as bonded within 1.22 times the sum of their covalent radii plus 0.1 Å, and hollows of different stacking aren't told apart. Wavenumbers are with the slab held still, so by the reduced mass the stretch of a bond to one of its atoms is too low, by up to about half where that atom is much the lighter. The layer is held still too, so the stretch of a heavy atom's bond to one of its light atoms can be several times too low. The layer's copies are spectators, and whatever the equation names is added to them. Every structure has that same count, which stay whole on the slab but are arranged anew, and its energy is taken against the layer alone, as its own search arranged it, which needn't be the lowest way. What is added can squeeze the spectators into the rest of a small cell, which can cost more than on a wide face at this coverage. Only a metal atom that is added, bare or in a complex, may bond to spectators, and not if one of its ligands is their like. Any other bond to one counts as another species, and so as another step. Whether such a layer would form, or last at a process's temperature, isn't tested here. Each reactant and product is at its lowest found, in a cell of its own with the whole layer. But Al(CH3)3* was sought by landing the free molecule, so a lower form may lie behind a barrier. A path may pass through such a form, and the values still count from the given one.", "the_layer_alone_in_rev-vdW-DF2": {"copies_by_their_bonds": {"C to 1 Al": 10, "C to 1 Al and 2 Ti; H to 1 Ti (×2)": 2}, "it_rebuilds_the_face": "It moves atoms of the slab by up to about 1.5 Å."}, "search": "The learned potential PET-MAD began 36 scans and 80 guesses with the bonds half made, tried tops in 112 further arrangements of the spectators, and refined the lowest. DFT tried 2 of its lowest paths, and a lower one may exist. Moves between sites, of the spectators too, are taken to be faster than the step.", "known_errors": ["Against 15 barriers of small molecules on Ru, Rh, Ir and NiAl, derived from measurements (three are those of functionals that match molecular beams, one of them RPBE), the mean absolute error was 0.41 eV (46% of the mean size) in rev-vdW-DF2, 0.50 (55%) in r²SCAN+rVV10, 0.35 (39%) in optB88-vdW and 0.16 (18%) in RPBE. On average rev-vdW-DF2 put the 7 from the gas 0.56 eV (77%) too low, the 5 splittings on the surface 0.29 eV (31%) too low and the 3 recombinations 0.28 eV (22%) too high. In rev-vdW-DF2, 29 differences between them of over 0.2 eV (0.87 on average) were 58% off, and 86% had the right sign. So rev-vdW-DF2 missed our pass mark (0.2 eV and 25%, with differences under 50% off and 85% right in sign). RPBE met it. Trends between faces are barely tested. No measured case had a halogen, a precursor or a large ligand, or was on Mo or a silicide.", "In all 26 whole reactions that were checked against tabulated enthalpies (of metal halides, carbonyls and RuO₄), all four methods put the way from the gaseous precursor to the film too far uphill, by a mean 1.6 to 1.9 eV a molecule (47% to 57% of the mean size). Their spread doesn't show this error, and how it's shared among the steps is unknown.", "That check is of clean faces. Among spectators only two values were checked, water's binding among O on Ru and CO's barrier to burning among O on Rh (with 0.44 of a layer, against the measured 0.5), and the mean absolute error was 0.18 eV (20% of the mean size) in rev-vdW-DF2, 0.33 (37%) in r²SCAN+rVV10, 0.18 (21%) in optB88-vdW and 0.27 (30%) in RPBE. These are too few for a pass.", "A lower arrangement may exist. A fragment that is no step's reactant has seldom had such a start.", "Of 161 random states and tops on covered faces, a search twice as long from another seed found one lower by over 0.1 eV for 29 (18%), by 1.12 eV at most, and only a higher one for 25. It found one for 1 of the 2 that had none.", "In 14 random cases with no spin in the narrower cells, VASP's r²SCAN+rVV10 gave the saddles' heights over their two ends within 0.008 eV of this program's on average (1.0% of their mean size), and 0.04 eV at worst."], "outcome": "The top is a saddle that was converged on DFT's forces, with a negative curvature along its mode. DFT relaxations from its two sides gave the structures before and after it. Those could stop at 0.05 eV/Å, so either may be a shelf and no true minimum.", "top_above_the_reactants_eV": {"covered": {"rev-vdW-DF2": 1.92, "r²SCAN+rVV10": 1.53, "optB88-vdW": 2.5, "RPBE": 3.88, "range": "2.35 eV, 96% of their mean size (0.97 eV without RPBE)"}, "clean": {"rev-vdW-DF2": 0.03, "r²SCAN+rVV10": 0.03, "optB88-vdW": 0.02, "RPBE": 0.02}}, "top_above_the_free_molecule_eV": {"covered": {"rev-vdW-DF2": 1.44, "r²SCAN+rVV10": 1.0, "optB88-vdW": 1.87, "RPBE": 4.04, "range": "3.04 eV, 146% of their mean size (0.87 eV without RPBE)", "signs": "agree"}, "clean": {"rev-vdW-DF2": -0.95, "r²SCAN+rVV10": -1.17, "optB88-vdW": -0.92, "RPBE": -0.12}}, "rise_of_the_top_from_the_clean_face_eV": {"rev-vdW-DF2": 2.4, "r²SCAN+rVV10": 2.17, "optB88-vdW": 2.79, "RPBE": 4.16, "range": "1.99 eV, 69% of their mean size (0.62 eV without RPBE)", "signs": "agree"}, "rates": {"about": "By transition-state theory, at kT/h over the highest in free energy of the top and the two sides, with no tunnelling, diffusion or count of equivalent paths. Where two fragments meet, a constant is per site, and is to be multiplied by both coverages. The adsorbate's atoms vibrate harmonically on a rigid slab, with imaginary modes and those under 50 cm⁻¹ raised to that, which understates the entropy of what is loosely bound. They leave out the layer's own vibrations and the entropy of its arrangements. The products apart have no energy here, so no rise to them is counted.", "°C": [200, 300, 400], "forward": {"rev-vdW-DF2_zero_point_change_to_the_top_eV": 0.07, "rev-vdW-DF2_prefactor_over_the_top_at_300_°C_per_s": "2.0e+09", "log10_rate_constant_per_s": {"rev-vdW-DF2": [-11.9, -8.2, -5.7], "r²SCAN+rVV10": [-7.6, -4.8, -2.8], "optB88-vdW": [-18.0, -13.3, -10.0], "RPBE": [-32.7, -25.4, -20.4], "range": [25.1, 20.6, 17.6], "range_without_RPBE": [10.4, 8.5, 7.2]}}, "from_the_gas": {"about": "Of an ideal gas that is trapped at every collision, and then either leaves or takes this step, on 15 sites a nm². It assumes a free way to where the path begins, which may be a ready hole in the layer, so the real chance may be orders of magnitude lower.", "collisions_per_site_and_s_at_10_Pa": [9500.0, 8600.0, 8000.0], "log10_chance_per_collision_if_the_way_in_is_free": {"rev-vdW-DF2": [-24.2, -21.3, -19.2], "r²SCAN+rVV10": [-19.4, -17.3, -15.8], "optB88-vdW": [-28.7, -25.0, -22.4], "RPBE": [-51.8, -44.1, -38.6], "range": [32.4, 26.8, 22.8], "range_without_RPBE": [9.3, 7.7, 6.6]}}}, "in_rev-vdW-DF2": {"apart": {"Al(CH3)3*": "it lies clear of the slab"}, "along_the_path": {"before": {"eV_against_the_top_on_the_structures_mesh": -0.35, "parting_Al1–C2_Å": 2.02, "bonded": "Al to 4 Al and 1 Ti; C to 1 Al"}, "top": {"eV_against_the_top_on_the_structures_mesh": 0.0, "parting_Al1–C2_Å": 2.9, "bonded": "Al to 3 Al and 1 Ti; C to 1 Al (×2)"}, "after": {"eV_against_the_top_on_the_structures_mesh": 0.0, "parting_Al1–C2_Å": 3.19, "bonded": "Al to 4 Al and 2 Ti; C to 1 Al (×2)"}}, "at_the_top": {"bonds_to_the_slab_Å": {"Al1–Al(s)": [2.49, 2.69, 2.89], "Al1–Ti(s)": [2.86], "C2–Al(s)": [2.06], "C10–Al(s)": [2.22]}, "own_bonds_Å": {"Al1–C6": 2.0, "Al1–C10": 2.2}, "bader_charge_e": "not given, as its basins were doubtful", "work_function_eV": {"the_layer_alone": 4.75, "with_it": 4.24}, "wavenumbers_cm-1": "82 137 162 181 200 207 225 247 266 287 302 350 396 429 560 584 607 627 641 662 697 1181 1198 1211 1380 1389 1396 1404 1413 1420 2941 2942 2943 3005 3008 3019 3030 3032 3055", "to_the_nearest_spectators_Å": ["H8–H(l) 1.98", "H13–H(l) 2.06", "H4–H(l) 2.12"], "structure_Å": "Al1 0.00 0.00 0.64; C2 -0.94 -2.57 1.61; H3 -0.19 -1.88 2.03; H4 -1.80 -2.52 2.29; H5 -0.48 -3.56 1.75; C6 0.85 0.32 2.43; H7 0.42 -0.38 3.16; H8 1.94 0.24 2.51; H9 0.58 1.33 2.76; C10 -1.97 0.49 1.47; H11 -1.61 1.31 2.10; H12 -2.06 -0.42 2.09; H13 -3.01 0.77 1.23; Ti(s) 0.16 -0.92 -2.06; Al(s) -1.42 -2.30 -0.37; Al(s) 2.09 0.52 -0.96; Al(s) -2.00 0.53 -0.74; H(l) 3.10 0.18 0.90; H(l) -4.65 -0.29 1.90; H(l) -3.40 -2.32 0.90"}}, "notes": ["Al(CH3)3* is bound differently on the clean face (Al to 4 Al and 1 Ti; C to 1 Al (×2)), so the two faces' values are of unlike states.", "Where a top lies below the reactants or the products, the barrier is only the rise to the higher of those.", "In RPBE the reactant lies above the free molecule at this structure, so barriers and rates from that state mean little there."], "doubts": ["Some of these results are doubtful; see the notes after them."], "notes_on_the_results": {"doubts": ["Al(CH3)3*, with the layer, moves an atom of the slab by about 1.49 Å, so it doesn't simply lie on the face as that was cut.", "In rev-vdW-DF2 2 of 6 starts of Al(CH3)3* didn't stay as they were. The lowest of those moved an atom of the surface by 2.1 Å, 0.00 eV above the given state.", "On PET-MAD 27 of 112 starts of Al(CH3)3* broke up, so it may split where it reaches the slab, as most of those starts put it in a ready hole in the layer. Its state is only the lowest that stayed whole.", "In rev-vdW-DF2 2 of 5 starts of Al(CH3)3* on the clean face didn't stay as they were. The lowest of those became Al(CH3)* + 2 CH3*, 0.21 eV below the given state, which may be short-lived.", "On a rigid slab the saddle has no imaginary mode, so its lowest one is left out of the rates.", "The top, with the layer, moves an atom of the slab by about 1.27 Å, so it doesn't simply lie on the face as that was cut.", "The layer itself may not last. In rev-vdW-DF2 a structure of it in which one of the slab's atoms left its site lay 0.18 eV lower, and was set aside."]}, "run_times": ["a search for a fragment's layers with the learned potential PET-MAD (172 atoms): 9,040 s on 16 vCPUs (AMD EPYC).", "anneals by molecular dynamics, and relaxations with a learned potential, and not DFT (132 atoms): 129 s on one shared H100.", "relaxations with a learned potential, and not DFT (132 atoms): 3 s on one shared H100.", "rev-vdW-DF2 relaxation of a slab in our DFT code, 5 runs (132 atoms): 113 to 417 s each on 16 vCPUs (AMD EPYC, Intel Xeon).", "rev-vdW-DF2 single point on a slab in our DFT code, with a search for lower electronic states, 3 runs (132 to 145 atoms): 98 to 504 s each on 16 vCPUs (AMD EPYC, Intel Xeon).", "a search for a fragment's poses with the learned potential PET-MAD (97 atoms): 925 s on 16 vCPUs (Intel Xeon).", "a search for a step's saddles with the learned potential PET-MAD, 2 runs (97 to 145 atoms): 1,111 to 4,773 s each on 16 vCPUs (Intel Xeon).", "a search for a fragment's poses among spectators with the learned potential PET-MAD (145 atoms): 2,272 s on 16 vCPUs (AMD EPYC).", "rev-vdW-DF2 search for a saddle and its ends in our DFT code, with the learned potential PET-MAD choosing the steps (145 atoms): 1,226 s on 16 vCPUs (AMD EPYC).", "r²SCAN+rVV10 single point on a slab in our DFT code, with a search for lower electronic states, 2 runs (132 to 145 atoms): 178 to 311 s each on 16 vCPUs (AMD EPYC).", "optB88-vdW single point on a slab in our DFT code, with a search for lower electronic states, 2 runs (132 to 145 atoms): 48 to 72 s each on 16 vCPUs (AMD EPYC).", "RPBE single point on a slab in our DFT code, with a search for lower electronic states, 2 runs (132 to 145 atoms): 54 to 73 s each on 16 vCPUs (AMD EPYC).", "rev-vdW-DF2 force constants of an adsorbate by finite differences in our DFT code, 3 runs (145 atoms): 374 to 439 s each on 16 vCPUs (AMD EPYC)."]}